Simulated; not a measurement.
{"formula": "Sn2As2Te5", "space_group": "P-3m1", "property": "point defect", "of": {"defect": "Te vacancy", "site": ["Te", "2d", "1/3", "2/3", 0.419]}, "method": {"name": "DD-RSH-CAM supercell at one k-point, with the atoms held where r²SCAN+rVV10 left them after a search in PBEsol, and corrected for its size", "program": "VASP 6.6.1, with our DFT code for the band gap and the permittivities, and pydefect 0.10.1 for the correction", "known_error": "Seven anion vacancies' levels were 0.2 eV from measured ones on average."}, "notes": ["The remaining notes are on the crystal's structure and ground state.", "With spin–orbit coupling a gap in r²SCAN+rVV10 is usually too narrow, so it needn't be nearer the real one than the gap without."], "caution": "Some of these results are doubtful; see the notes after them.", "structure": {"cell": {"a": 4.239, "c": 17.031}, "sites": [["Sn", "2d", "1/3", "2/3", 0.1148], ["As", "2c", 0, 0, 0.3325], ["Te", "1a", 0, 0, 0], ["Te", "2d", "1/3", "2/3", 0.419], ["Te", "2d", "1/3", "2/3", 0.7739]], "relaxed_in": "r²SCAN+rVV10", "starting_structure": "a calculated one, made by putting other elements into a structure from the Materials Project or the Crystallography Open Database and relaxing it with the learned potential PET-OMat"}, "values": {"host_band_gap_eV": 0.19, "stable_charges": [2, 0], "further_charges_may_be_stable": true, "transition_levels": [{"charges": "+2/0", "above_valence_band_eV": 0.12, "below_conduction_band_eV": 0.07}]}, "ground_state": {"method": "r²SCAN+rVV10", "program": "our DFT code", "energy_above_hull_meV_per_atom": 34, "magnetic_order": "none"}, "notes_on_the_results": {"notes": ["Those differ slightly, which adds to the error of any difference between the runs, and can by itself fail a check.", "Charges from +2 to 0 were calculated, in a supercell of 63 atoms whose images lie 11.2 Å apart. There, at one mean-value k-point, away from Γ, VASP relaxed nine defect structures with PBEsol, and then, with r²SCAN+rVV10, the best at each charge that the defect held. A relaxation stops, often at its first step in the second functional, once it is predicted to gain under 4 meV more in the first or 8 meV in the second, and that gain is counted. One that runs out of steps may have up to 50 meV left. The size correction (after Kumagai and Oba) uses a static permittivity taken as 126 to over 200 by axis. In our DFT code's perturbation theory with r²SCAN a polar vibration is imaginary, at 59i cm⁻¹, perhaps only for want of k-points, and that vibration is taken as real and very soft. That functional gives this crystal a direct gap of only 0.19 eV, so the permittivity is a rough one, from a coarse k-mesh that avoids the points of high symmetry. Of three sites it is on the one that is lowest at a charge of +2, by 0.26 and 0.40 eV in PBEsol. Its other charges were started only there, and on another site its levels may differ.", "VASP then ran DD-RSH-CAM on three of the defect's structures and on the perfect cell, with the atoms held. Those are the states that were stable in r²SCAN or might become so, and the hybrid hasn't tested any other charge. The valence-band top is the perfect cell's highest level, moved by r²SCAN's step from its k-point to the true top, and the gap of 0.2 eV is DD-RSH-CAM's by our DFT code. Spin–orbit coupling is left out, and may narrow that gap by up to a few tenths of an eV. DD-RSH-CAM's share of exact exchange falls from 100% at short range to 1% at long range, which is the inverse of the crystal's electronic permittivity, and is half way between at 0.4 Å.", "As the Fermi level rises through the gap, the defect's charge goes from +2 to 0. (+2/0) lies 0.12 eV above the valence-band top and 0.07 eV below the conduction-band bottom. It takes more than one electron at once, but there the charge +1 lies 0.06 eV higher by a hydrogen-like estimate, so near that a negative U isn't shown. No negative state was found to be stable in the gap.", "Counting from the valence-band top, the study from r²SCAN+rVV10's energies, in HSE06's gap of 0.3 eV, has (+2/0) at 0.08 eV. That puts (+2/0) 0.21 eV below HSE06's conduction-band bottom.", "At a charge of +2, its 3 nearest As (at first 2.86 Å away) move about 0.35 Å outwards. At a charge of 0, its 3 nearest As (at first 2.86 Å away) move by up to 0.4 Å outwards and 0.3 Å inwards.", "No run was made at a negative charge, since the search stops where PBEsol shows no level of the defect's own for more electrons, so such a state isn't ruled out. That near the valence-band top, and at so high a charge, (+2/0) may not lie in the gap at all, given the error of the correction for the cell's size.", "The remaining notes are on the crystal's structure and ground state.", "In r²SCAN+rVV10, a gap as narrow as this crystal's is often half the real one, or less."]}, "run_times": {"this_property": ["Our DFT code, r²SCAN DFPT permittivity and Born charges with their ground state (9 atoms, 225 k-points, 1,764-point k-mesh for the density and further k-points of its own for the field's response): 12 min on 16 vCPUs (Intel Xeon).", "Our DFT code, RPA@r²SCAN dielectric matrix at one q-point with its ground state (9 atoms, 4 k-points, 1,106 empty bands, 150 eV screening cutoff): 23 s on 16 vCPUs (Intel Xeon).", "Our DFT code, DD-RSH-CAM single point (9 atoms, 98 k-points): 39 s on 16 vCPUs (AMD EPYC).", "Our DFT code, DD-RSH-CAM's screened stand-in single point with band energies, 4 runs (9 atoms, 98 k-points): from 3.3 min (bands at 7 k-points) to 7.3 min (bands at 14 k-points) on 16 vCPUs, summing to 21 min.", "Our DFT code, r²SCAN single point, 2 runs (9 atoms): 8 s (36 k-points) and 14 s (225 k-points) on 4 vCPUs (AMD EPYC).", "Our DFT code, r²SCAN single point with band energies, 2 runs (9 atoms, 144 k-points): 11 s (bands at 96 k-points) and 12 s (bands at 78 k-points) on 16 vCPUs (AMD EPYC).", "Our DFT code, r²SCAN single point with band energies, 3 runs (9 atoms, 144 k-points): from 13 s to 25 s (both of those: bands at 51 k-points) on 4 vCPUs, summing to 53 s.", "Our DFT code, HSE06 single point with band energies, 6 runs (9 atoms, 98 k-points): from 3.2 min (bands at 7 k-points) to 6.4 min (bands at 20 k-points) on 16 vCPUs, summing to 33 min.", "Our DFT code, r²SCAN single point with band energies (9 atoms, 98 k-points, bands at 4 k-points): 9 s on 4 vCPUs (Intel Xeon 6975P-C).", "Our DFT code, r²SCAN DFPT permittivity and Born charges with their ground state (9 atoms, 36 k-points): 9.3 min on 4 vCPUs (AMD EPYC).", "Our DFT code, r²SCAN DFPT Γ-point phonons with their ground state (9 atoms, 36 k-points): 12 min on 4 vCPUs (AMD EPYC 9R45).", "pydefect, finite-size charge corrections, 10 runs: 2 to 3 s each on 4 vCPUs, summing to 22 s.", "Its runs, timed or not, include those on the perfect crystal, and the semilocal search for the defect's structures."]}}